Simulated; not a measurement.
{"formula": "NbIrGe", "space_group": "F-43m", "property": "dielectric response", "method": {"name": "r²SCAN perturbation theory, at 0 K", "program": "dft"}, "notes": ["In our tests on crystals that have gaps under 1.5 eV and no Pb or Bi, the electronic permittivity was up to 40% off.", "The indices and the reflectance, at normal incidence, hold well below the gap and above the vibrations, and the polarisability is by Clausius and Mossotti's relation.", "The listed frequencies are harmonic, at Γ and transverse, with each degenerate set given once. Stability away from Γ wasn't calculated.", "The static permittivity is for a cell that keeps its shape, so it leaves out any part from a piezoelectric strain.", "The values leave out spin–orbit coupling.", "The remaining notes are on the crystal's structure and ground state.", "In an intermetallic compound, boride, carbide or silicide of a transition metal, the gap in r²SCAN can be too wide as well as too narrow."], "caution": "Some of these results are doubtful; see the notes after them.", "structure": {"cell": {"a": 5.987}, "sites": [["Nb", "4a", 0, 0, 0], ["Ir", "4c", 0.25, 0.25, 0.25], ["Ge", "4b", 0.5, 0.5, 0.5]], "relaxed_in": "r²SCAN", "starting_structure": "a calculated one from the Alexandria database"}, "values": {"static_permittivity": 28.0, "electronic_permittivity": 18.9, "ionic_permittivity": 9.03, "refractive_index": 4.35, "principal_refractive_indices": [4.351, 4.351, 4.351], "birefringence": 0.0, "reflectance_below_the_gap": 0.392, "electronic_polarisability_Å3_per_formula_unit": 11.0, "static_permittivity_tensor": [[28.0, 0, 0], [0, 28.0, 0], [0, 0, 28.0]], "electronic_permittivity_tensor": [[18.9, 0, 0], [0, 18.9, 0], [0, 0, 18.9]], "born_charges_e": [{"site": "Nb", "mean": 4.63}, {"site": "Ir", "mean": -6.22}, {"site": "Ge", "mean": 1.59}], "infrared_active_frequencies_cm-1": [199, 219], "permittivity_that_each_adds": [0.79, 8.24], "other_optical_frequencies_cm-1": [], "highest_polar_longitudinal_frequency_cm-1": 265}, "ground_state": {"method": "r²SCAN", "program": "dft", "energy_above_hull_meV_per_atom": 0, "magnetic_order": "none"}, "notes_on_the_results": {"notes": ["The k-mesh may be coarse for the vibrations. It wasn't refined further, since a small error in their forces would change the static permittivity by under 4%.", "The least direct gap is only 1.48 eV in r²SCAN, whose gaps are usually too narrow, so the electronic permittivity and the figures that grow with it may be too large. In our tests r²SCAN's ε∞ was 7% above measurement in GaAs, but 29% in Cu₂O, whose band edge has d states.", "Of the 9.03 that the ions add to the mean permittivity, 8.24 comes from the vibration at 219 cm⁻¹ (kinetic energy 66% Nb and 34% Ir) and 0.79 from that at 199 cm⁻¹ (80% Ge and 12% Ir). The polar vibrations' mean frequency, weighted by what each adds and taken over inverse squares, is 217 cm⁻¹.", "The lowest optical vibration's kinetic energy is 80% Ge and 12% Ir, and the highest one's 66% Nb and 34% Ir."], "on_the_method": {"known_error": "In our tests against measurements, in r²SCAN, electronic permittivities over 5, in transition metals' compounds, were typically 16% too high (12 crystals), and static ones from 20 to 40 were 16% off (20, mostly measured at room temperature)."}}, "run_times": {"this_property": ["r²SCAN DFPT Γ-point phonons, permittivity and Born charges with their ground state (3 atoms, 432 k-points, further k-points of its own for the field's response): 38 s on 4 vCPUs (Intel Xeon)."]}}